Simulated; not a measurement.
{"formula": "PbBPO5", "space_group": "P3_121", "property": "refractive index and optical absorption", "method": {"name": "r²SCAN with spin–orbit coupling, by independent particles, with the shift that would give HSE06's gap without the coupling, and without excitons, local fields or phonons", "program": "dft", "known_error": "In our tests it missed 15 measured gaps of compounds of Tl, Pb or Bi by 0.4 eV on average, mostly too low, and eight refractive indices were 4% too high."}, "notes": ["Each transition is smeared by 0.1 eV, which limits how well an onset is placed.", "The remaining notes are on the crystal's structure and ground state.", "The gap in r²SCAN is typically 20 to 30% too narrow, by our tests.", "With spin–orbit coupling a gap in r²SCAN is usually too narrow, so it needn't be nearer the real one than the gap without."], "structure": {"cell": {"a": 6.929, "c": 6.875}, "sites": [["Pb", "3a", 0.3897, 0, "1/3"], ["B", "3a", 0.902, 0, "1/3"], ["P", "3b", 0.4009, 0, "5/6"], ["O", "3b", 0.9564, 0, "5/6"], ["O", "6c", 0.1381, 0.5824, 0.3102], ["O", "6c", 0.1473, 0.3328, 0.0396]], "relaxed_in": "r²SCAN", "starting_structure": "a calculated one from the Materials Project"}, "values": {"refractive_index_at_long_wavelengths": 1.85, "electronic_permittivity": 3.44, "refractive_index_at_589_nm": 1.89, "refractive_index_at_589_nm_by_polarisation": {"across c": 1.88, "along c": 1.91}, "birefringence_at_long_wavelengths": 0.028, "birefringence_at_589_nm": 0.03, "abbe_number": 40, "onset_of_direct_absorption_at_1_per_μm_eV": 5.53, "onset_above_band_gap_eV": 0.07, "onset_of_direct_absorption_at_10_per_μm_eV": 5.63, "direct_absorption_at_589_nm_per_μm": 0, "efficiency_of_an_ideal_solar_cell_0.5_μm_thick_by_direct_absorption_percent": 0.0}, "ground_state": {"method": "r²SCAN", "program": "dft", "energy_above_hull_meV_per_atom": 0, "magnetic_order": "none"}, "notes_on_the_results": {"notes": ["Every transition is moved up by 0.94 eV, which without the coupling would make the least direct gap 6.16 eV, as in HSE06. The coupling narrows r²SCAN's least direct gap by 0.63 eV, to 4.59 eV, which the shift makes 5.53 eV. It narrows r²SCAN's band gap by 0.60 eV, and the same change turns the 6.06 eV in HSE06 into 5.46 eV.", "Up to 13 eV, the mean ε₂, smoothed, has peaks of 2.9 at 6.1 eV, 4.0 at 8.8 eV and 3.0 at 12.7 eV.", "Without the coupling, by the same functional and shift, absorption would reach 1 per μm at 6.16 eV, which is 0.10 eV above its band gap of 6.06 eV; the index at 589 nm would be 1.86; the Abbe number would be 47.2; a film's efficiency would be 0.0%."]}, "run_times": {"this_property": ["r²SCAN single point (24 atoms, 48 k-points): 14 s on 4 vCPUs (AMD EPYC).", "HSE06 single point with band energies (24 atoms, 18 k-points, bands at 3 k-points): 28 s on 16 vCPUs (AMD EPYC).", "r²SCAN+SOC single point with band energies (24 atoms, 48 k-points, with a search for the band edges over many further k-points): 26 s on 16 vCPUs (AMD EPYC).", "r²SCAN+SOC single point with independent-particle optics (24 atoms, 4×4×4 k-mesh, 16×16×16 k-mesh for the optics, 130 empty bands): 40 min on 32 vCPUs (AMD EPYC).", "r²SCAN single point with independent-particle optics (24 atoms, 4×4×4 k-mesh, 16×16×16 k-mesh for the optics, 65 empty bands): 6.0 min on 16 vCPUs (AMD EPYC).", "r²SCAN single point with independent-particle optics (24 atoms, 4×4×4 k-mesh, 65 empty bands): 17 min on 4 vCPUs (AMD EPYC).", "Together these used 24 vCPU-hours."]}}